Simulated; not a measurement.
{"formula": "Cu2Au2Zn7", "space_group": "C2/m", "property": "electric field gradients and quadrupole couplings", "method": {"name": "r²SCAN", "program": "dft", "known_error": "These runs use's own PAW data, which differ from the ground state's."}, "notes": ["The gradients are for atoms at rest. Vzz is the tensor's principal value of largest size. A coupling is the size of eQVzz/h, for the isotope's tabulated quadrupole moment Q (Stone, IAEA, INDC(NDS)-0833, 2021). A site's number counts its element's sites in the structure's order.", "Spin–orbit coupling is left out, which can move the gradients at and beside Au. In our tests it moved some heavy elements' by next to nothing, and Bi's in Bi₂Se₃ by over half."], "caution": "Some of these results are doubtful; see the notes after them.", "values": {"sites": {"Cu": {"Vzz_1e21_V_per_m2": -1.74, "asymmetry": 0.98, "isotope": "63Cu", "quadrupole_coupling_size_MHz": 9.27, "highest_NQR_line_MHz": 5.33}, "Au": {"Vzz_1e21_V_per_m2": 12.8, "asymmetry": 0.12, "Vzz_axis": "at 63° to its shortest bond (to Zn)", "isotope": "197Au", "quadrupole_coupling_size_MHz": 170, "highest_NQR_line_MHz": 85.2}, "Zn1": {"Vzz_1e21_V_per_m2": -8.43, "asymmetry": 0.33, "isotope": "67Zn", "quadrupole_coupling_size_MHz": 24.9, "highest_NQR_line_MHz": 7.31}, "Zn2": {"Vzz_1e21_V_per_m2": 4.57, "asymmetry": 0.45, "isotope": "67Zn", "quadrupole_coupling_size_MHz": 13.5, "highest_NQR_line_MHz": 3.9}, "Zn3": {"Vzz_1e21_V_per_m2": 5.32, "asymmetry": 0.72, "isotope": "67Zn", "quadrupole_coupling_size_MHz": 15.7, "highest_NQR_line_MHz": 4.35}}}, "structure": {"cell": {"a": 6.564, "b": 7.445, "c": 6.651, "beta": 101.97}, "sites": [["Cu", "4i", 0.3822, 0, 0.6344], ["Au", "4g", 0, 0.3068, 0], ["Zn", "2c", 0, 0, 0.5], ["Zn", "4i", 0.1472, 0, 0.8963], ["Zn", "8j", 0.2099, 0.309, 0.6818]], "relaxed_in": "r²SCAN", "starting_structure": "a calculated one from the Alexandria database"}, "ground_state": {"method": "r²SCAN", "program": "dft", "energy_above_hull_meV_per_atom": 13, "magnetic_order": "none"}, "notes_on_the_results": {"notes": ["By Löwdin's projections in the DFT code, Au's d orbitals hold 9.77 electrons, and dxy + dx²−y² − (dxz + dyz)/2 − dz² is −0.02, with z along the axis of Vzz. These counts move charge from anions to cations, so they compare only between sites with like neighbours, and to about 0.03 electron. A positive imbalance makes Vzz more positive, but uneven p orbitals, which aren't counted, often outweigh it.", "The gradient at Au is less sure than the known error says. Those of linear gold(I) were 11 to 38% too small, and those of square-planar gold(III) up to 1.9 mm/s off, most of all where the measured one is near zero.", "At Cu, Zn1, Zn2 and Zn3, a coarser mesh of k-points may change the gradient by up to a quarter, or by 0.04 × 10²¹ V/m² where it is small.", "Where the asymmetry is near 1, Vzz's sign and axis say little."]}, "run_times": {"this_property": ["r²SCAN single point with electric field gradients (11 atoms, 1,200 k-points): 83 s on 4 vCPUs (Intel Xeon).", "r²SCAN single point with electric field gradients on a coarser k-mesh as a check (11 atoms, 600 k-points): 77 s on 4 vCPUs (Intel Xeon).", "r²SCAN single point (11 atoms, 600 k-points): 21 s on 16 vCPUs (AMD EPYC).", "Together these used 16 vCPU-minutes."]}}